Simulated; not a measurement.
{"formula": "Na5BiO5", "space_group": "C2/m", "property": "orbital make-up of the electronic states", "method": {"name": "r²SCAN, with Löwdin's projections of the states", "program": "our DFT code", "known_error": "In our tests on 61 crystals, our DFT code and VASP agreed within 0.05 eV on a centre and 1 point on a share nine times in ten, but another choice of orbitals often changes a share by 10 to 60% of itself, and typically moves a centre by 0.1 eV, or by 0.3 for an early metal's d and 0.7 for a metal's p."}, "notes": ["Our DFT code projects the states on free atoms' orbitals, made orthogonal by Löwdin's method, and our own script averages over energy, so counts and shares are approximate.", "A shell's centre is the mean energy of the middle 80% of its filled states, over all its element's atoms, and its marks are the means around their 10% and 90% points. Its count includes its share of the bonds, so a formally empty shell has one too.", "What a shell has below the lowest energy that is counted, as in the 2s bands of N, O and F, is left out, so its count can be short.", "Energies are from the valence-band top, and states are counted down to −12 eV, or −17 for Bi 6s. A shell may have gaps between its marks, so its centre is a mean and needn't be a level. Weight in a distant band can pull a mark far out, and the centre too.", "The shares of the highest filled and the lowest empty state are means over any states that are degenerate with them. Those within 0.3 eV can differ, since a flatter band nearby can outweigh that state.", "The rest of the states lies in shells that aren't named, such as most elements' outer s, or in no orbital, as between the atoms. At the lowest empty state it is so large that the named shells are a poor description. Most metals' empty p shells aren't projected on, so their neighbours' counts and shares take in part of that weight.", "These states are calculated without spin–orbit coupling, which would split Bi 6p.", "The remaining notes are on the crystal's structure and ground state.", "The gap in r²SCAN is typically 20 to 30% too narrow, by our tests."], "structure": {"cell": {"a": 10.842, "b": 4.522, "c": 6.501, "beta": 108.67}, "sites": [["Na", "2a", 0, 0, 0], ["Na", "4i", 0.3024, 0, 0.1735], ["Na", "4i", 0.321, 0, 0.6431], ["Bi", "2c", 0, 0, 0.5], ["O", "2d", 0, 0.5, 0.5], ["O", "4i", 0.1383, 0, 0.3378], ["O", "4i", 0.1495, 0, 0.8048]], "relaxed_in": "r²SCAN", "starting_structure": "a calculated one from the Materials Project"}, "values": {"filled_shells": {"Bi 6s": {"electrons_per_atom": 1.0, "centre_eV": -8.04, "lower_mark_eV": -8.6, "upper_mark_eV": -7.3}, "Bi 6p": {"electrons_per_atom": 1.2, "centre_eV": -3.08, "lower_mark_eV": -3.8, "upper_mark_eV": -2.3}, "O 2p": {"electrons_per_atom": 5.2, "centre_eV": -1.07, "lower_mark_eV": -3.1, "upper_mark_eV": -0.2}}, "shares_within_0.3_eV_of_the_valence_band_top_percent": {"O 2p": 98, "the rest": 2}, "shares_within_0.3_eV_of_the_conduction_band_bottom_percent": {"O 2p": 48, "Bi 6s": 14, "the rest": 38}, "shares_of_the_highest_filled_state_percent": {"O 2p": 99, "the rest": 1}, "shares_of_the_lowest_empty_state_percent": {"O 2p": 42, "Bi 6s": 13, "the rest": 45}}, "ground_state": {"method": "r²SCAN", "program": "our DFT code", "energy_above_hull_meV_per_atom": 0, "magnetic_order": "none"}, "run_times": {"this_property": ["Our DFT code, r²SCAN single point with density of states (11 atoms, 144 k-points, 1,764-point k-mesh for the density of states): 16 s on 16 vCPUs (AMD EPYC)."]}}